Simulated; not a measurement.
{"formula": "AcSF", "space_group": "P4/nmm", "property": "point defect", "of": {"defect": "O on F's site"}, "method": {"name": "HSE06 supercell at one k-point, with the atoms held where r²SCAN left them after a search in PBEsol, and corrected for its size", "program": "VASP 6.6.1, with our DFT code for the band gap and the permittivities, and pydefect 0.10.1 for the correction", "known_error": "Only two deep acceptors' levels were checked, which were 0.06 and 0.13 eV deeper than measured."}, "notes": ["Charges from +1 to −1 were calculated, in a supercell of 48 atoms whose images lie 11.0 Å apart. There, at one mean-value k-point, away from Γ, VASP relaxed nine defect structures with PBEsol, and then, with r²SCAN, the best at each charge that the defect held. A relaxation stops, often at its first step in the second functional, once it is predicted to gain under 4 meV more in the first or 8 meV in the second, and that gain is counted. One that runs out of steps may have up to 50 meV left. The size correction (after Kumagai and Oba) uses a static permittivity of 15.4 to 15.9 by axis.", "Only the nearest neighbours are listed, so longer bonds may be left out.", "The remaining notes are on the crystal's structure and ground state.", "The gap in r²SCAN is typically 20 to 30% too narrow, by our tests."], "caution": "Some of these results are doubtful; see the notes after them.", "structure": {"origin_choice": 2, "cell": {"a": 4.218, "c": 7.1}, "sites": [["Ac", "2c", 0.25, 0.25, 0.2299], ["S", "2c", 0.25, 0.25, 0.6566], ["F", "2a", 0.75, 0.25, 0]], "relaxed_in": "r²SCAN", "starting_structure": "a guess, made by putting other elements into another crystal's structure, and relaxing or resizing it with learned potentials"}, "values": {"host_band_gap_eV": 2.92, "stable_charges": [1, -1], "transition_levels": [{"charges": "+1/-1", "above_valence_band_eV": 0.84, "below_conduction_band_eV": 2.07}]}, "ground_state": {"method": "r²SCAN", "program": "our DFT code", "energy_above_hull_meV_per_atom": 0, "magnetic_order": "none"}, "notes_on_the_results": {"notes": ["VASP then ran HSE06 on three of the defect's structures and on the perfect cell, with the atoms held. Those are the states that were stable in r²SCAN or might become so, and the hybrid hasn't tested any other charge. The valence-band top is the perfect cell's highest level, moved by r²SCAN's step from its k-point to the true top, and the gap of 2.9 eV is HSE06's by our DFT code. These values leave out spin–orbit coupling, which narrows the ground state's gap by 0.07 eV.", "As the Fermi level rises through the gap, the defect's charge goes from +1 to −1. (+1/−1) lies 0.84 eV above the valence-band top and 2.07 eV below the conduction-band bottom. It takes more than one electron at once (negative U), and there the charge 0 lies 0.58 eV higher.", "Counting from the valence-band top, the study from r²SCAN's energies, in the same gap, has (+1/−1) at 0.77 eV.", "At a charge of −1, it has 4 Ac at 2.51 Å, 4 F at 3.03 Å and 4 S at 3.27 Å, where F had 4 Ac at 2.67 Å, 4 F at 2.98 Å and 4 S at 3.22 Å. At a charge of +1, it has 2 S at 1.71 to 3.39 Å, 3 Ac at 2.55 to 2.72 Å and 2 F at 2.68 Å, where F had 4 Ac at 2.67 Å, 4 F at 2.98 Å and 4 S at 3.22 Å (of which 1 Ac is now 4.09 Å away, 2 S are now 3.86 Å away and 2 F are now 3.87 Å away), and lies 1.3 Å off the site.", "HSE06 often makes so wide a gap too narrow, by a few tenths of an eV or, in the widest, by over 2 eV, so levels may lie further from one edge or both than is given, and one just inside the true gap may be missed."]}, "run_times": {"this_property": ["Our DFT code, r²SCAN single point (6 atoms, 64 k-points): 4 s on 4 vCPUs (Intel Xeon).", "Our DFT code, HSE06 single point with band energies (6 atoms, 64 k-points, bands at 1 k-point): 24 s on 16 vCPUs (AMD EPYC).", "Our DFT code, r²SCAN single point with band energies (6 atoms, 144 k-points, bands at 4 k-points): 7 s on 4 vCPUs (Intel Xeon).", "Our DFT code, r²SCAN DFPT Γ-point phonons, permittivity and Born charges with their ground state (6 atoms, 128 k-points, 128-point k-mesh for the field's response in a reduced basis, 864-point k-mesh for the sum of the electric susceptibility): 65 s on 16 vCPUs (Intel Xeon).", "pydefect, finite-size charge corrections, 14 runs: 2 to 4 s each on 4 vCPUs, summing to 35 s.", "Its runs, timed or not, include those on the perfect crystal, and the semilocal search for the defect's structures."]}}